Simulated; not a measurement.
{"formula": "BaAu8Bi3", "space_group": "P3m1", "property": "optical response and colour of a metal", "method": {"name": "r²SCAN", "program": "dft", "known_error": "In our tests on 21 metals, its reflectance near 633 nm missed the measured one by 4 percentage points in the median, but by 19 to 28 in copper, TiN and AuAl₂, and in an earlier test by 38 in VN."}, "notes": ["The spectrum is that of independent particles, without local fields or spin–orbit coupling. The free electrons' damping isn't calculated, but taken as 0.1 eV. The transitions between bands are smeared by 0.1 eV, and their lifetimes, which would smooth peaks and dips, are left out.", "A reflectance is a flat surface's at normal incidence, and the colour is that of its mirror reflection in daylight. They and ε are means over polarisations. The film is free-standing and has that mean ε, and the sunlight is AM1.5G. The sphere is far smaller than the wavelength, and a value for a range is a mean over photon energy.", "r²SCAN puts the filled d bands of Au too high, so any transitions from them begin too low, in a true metal by some tenths of an eV.", "The lowest plasmon is taken as the first energy at which ε₁ rises through zero with an ε₂ under 2, or under 5 if that zero is sharp. The strongest peak of energy loss can lie far higher. Over 8 eV ε₁ often grazes zero, so the plasmon can be many eV wide, and another zero could have counted. Its energy hasn't been tested against measurement."], "structure": {"cell": {"a": 5.727, "c": 9.577}, "sites": [["Ba", "1a", 0, 0, 0], ["Au", "1b", "1/3", "2/3", 0.0652], ["Au", "1b", "1/3", "2/3", 0.5674], ["Au", "3d", 0.166, 0.834, 0.3169], ["Au", "3d", 0.5013, 0.4987, 0.8162], ["Bi", "1a", 0, 0, 0.5926], ["Bi", "1c", "2/3", "1/3", 0.1789], ["Bi", "1c", "2/3", "1/3", 0.5402]], "relaxed_in": "r²SCAN", "starting_structure": "a calculated one from the Alexandria database"}, "values": {"unscreened_plasma_energy_of_free_electrons_eV": 2.88, "least_unscreened_plasma_energy_over_polarisations_eV": 2.53, "polarisation_of_plasmon_and_onset": "across c", "lowest_plasmon_eV": 10.7, "interband_onset_eV": null, "reflectance_percent": {"450 nm": 58, "550 nm": 60, "633 nm": 62, "650 nm": 63}, "permittivity_at_633_nm": {"ε1": -6.6, "ε2": 26}, "interband_ε2": {"0.5 eV": 53, "0.75 eV": 56, "1 eV": 55, "1.25 eV": 42, "1.5 eV": 37, "2 eV": 25, "3 eV": 13, "5 eV": 6.3}, "plasmonic_quality_−ε1/ε2_at_633_nm": 0.25, "colour_CIELAB": {"L*": 82, "a*": 1, "b*": 2, "C*": 2}, "sunlight_absorbed_by_an_opaque_piece_percent": 37, "daylight_through_a_10_nm_film_percent": 19, "width_of_hyperbolic_range_eV": 0.0, "absorption_of_a_small_sphere_in_water_um2_per_um3": {"400 to 700 nm": 15, "700 to 1350 nm": 3.6}, "mean_interband_ε2_from_800_to_2500_nm": 50}, "ground_state": {"method": "r²SCAN", "program": "dft", "energy_above_hull_meV_per_atom": 71, "magnetic_order": "none"}, "notes_on_the_results": {"notes": ["The free electrons' plasma energy is 2.88 eV (3.0 across c and 2.5 along c). The plasmon is given for light polarised across c, where the crystal conducts best. That polarisation's ε₁ first rises through zero at 0.37 eV, but with an ε₂ of 63 that is too damped to count as a plasmon. The lowest zero that is sharp, or has little loss, is the plasmon at 10.70 eV.", "Up to 8 eV, the mean ε₂ of the transitions between bands has a local peak of 63 at 0.6 eV. For light polarised across c, the ε₂ of the transitions between bands is already over 1 at 0.3 eV, the lowest energy that is looked at, so no onset is given. A clear window, in which it stays under 1 just above the plasmon, is looked for only where the plasmon lies under 5 eV.", "At 633 nm, depending on the polarisation, it reflects 60% across c and 67% along c, a contrast of 8 points by the unrounded values.", "The absorption of a small sphere of it in water has no strong, clear peak between 0.5 and 5 eV, but rises to 80 μm² per μm³ by 5 eV. The sphere's plasmon needs ε₁ near −3.5 and a small ε₂.", "From 1.09 eV to 1.62 eV, ε₁ is negative for one polarisation and positive for another, and that is the widest of several such stretches. But to count as hyperbolic it has to be larger in size than ε₂ in both, and no such range is 0.05 eV wide. Within that stretch it comes nearest at 1.51 eV, where ε is −5.0 + 34i across c and 6.1 + 41i along c.", "The remaining notes are on the crystal's structure and ground state.", "Spin–orbit coupling takes the ground state's density of states at the Fermi level from 0.23 to 0.30 per eV per atom."]}, "run_times": {"this_property": ["r²SCAN single point with independent-particle optics (12 atoms, 288 k-points, 188 bands, k·p interpolation between the k-points): 2.5 min on 4 vCPUs (AMD EPYC)."]}}